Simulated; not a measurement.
{"formula": "AgCuZnSnSe4", "space_group": "I-4", "property": "point defect", "of": {"defect": "Cu on Zn's site"}, "method": {"name": "HSE06 supercell at one k-point, with the atoms held where r²SCAN+rVV10 left them after a search in PBEsol, and corrected for its size", "program": "VASP 6.6.1, with our DFT code for the band gap and the permittivities, and pydefect 0.10.1 for the correction", "known_error": "This sort of defect wasn't checked systematically, but donors' levels deeper than 0.1 eV were 0.3 eV from measured ones on average, and anion vacancies' 0.5 eV."}, "notes": ["Where Cu has a partly filled d or f shell, its levels are less sure, since its structures and spins come from semilocal functionals, and a hybrid too can misplace such a shell.", "Only the nearest neighbours are listed, so longer bonds may be left out.", "The remaining notes are on the crystal's structure and ground state.", "r²SCAN+rVV10 puts Cu's and Ag's filled d levels too high, so such a compound's gap is typically 0.6 to 1.1 eV too narrow, and can close."], "caution": "Some of these results are doubtful; see the notes after them.", "structure": {"cell": {"a": 5.804, "c": 11.531}, "sites": [["Ag", "2a", 0, 0, 0], ["Cu", "2c", 0, 0.5, 0.25], ["Zn", "2b", 0, 0, 0.5], ["Sn", "2d", 0, 0.5, 0.75], ["Se", "8g", 0.2257, 0.2497, 0.3727]], "relaxed_in": "r²SCAN+rVV10", "starting_structure": "a calculated one from the Open Quantum Materials Database"}, "values": {"host_band_gap_eV": 0.79, "stable_charges": [0, -1], "transition_levels": [{"charges": "0/-1", "above_valence_band_eV": null, "below_conduction_band_eV": null}]}, "ground_state": {"method": "r²SCAN+rVV10", "program": "our DFT code", "energy_above_hull_meV_per_atom": 21, "magnetic_order": "none"}, "notes_on_the_results": {"notes": ["Charges from +1 to −3 were calculated, in a supercell of 48 atoms whose images lie 10.8 Å apart. There, at one mean-value k-point, away from Γ, VASP relaxed 15 defect structures with PBEsol, and then, with r²SCAN+rVV10, the best at each charge that the defect held. A relaxation stops, often at its first step in the second functional, once it is predicted to gain under 4 meV more in the first or 8 meV in the second, and that gain is counted. One that runs out of steps may have up to 50 meV left. The size correction (after Kumagai and Oba) uses a static permittivity of 12.4 to 12.9 by axis, from our DFT code's perturbation theory with r²SCAN. That functional gives this crystal a direct gap of only 0.13 eV, so the permittivity is a rough one, from a coarse k-mesh that avoids the points of high symmetry.", "VASP then ran HSE06 on three of the defect's structures and on the perfect cell, with the atoms held. Those are the states that were stable in r²SCAN or might become so, with any other spin that lay lowest in PBEsol but that neither of the two could hold, and the hybrid hasn't tested any other charge. The valence-band top is the perfect cell's highest level, moved by r²SCAN's step from its k-point to the true top, and the gap of 0.8 eV is HSE06's by our DFT code. These values leave out spin–orbit coupling, which narrows the ground state's gap by 0.04 eV.", "A carrier that is widely spread in r²SCAN isn't shown to be localised in the hybrid. In so small a cell its exchange with itself and the size correction then make its level too deep, so that isn't settled. In our tests such acceptors came out 0.15 to 0.35 eV deeper than measured.", "As the Fermi level rises through the gap, the defect's charge goes from 0 to −1. (0/−1) isn't settled, and came out 0.31 eV above the valence-band top and 0.47 eV below the conduction-band bottom. No positive state was found to be stable in the gap (though the crossing (+1/0) lies only 0.08 eV inside the valence band).", "Counting from the valence-band top, the study from r²SCAN+rVV10's energies, in the same gap, has (0/−1) at 0.15 eV.", "At a charge of −1, it has 4 Se at 2.37 Å, where Zn had 4 Se at 2.44 Å. At a charge of 0, with one unpaired electron and 39% of the atoms' spin on one Cu and two Se, it has 4 Se at 2.37 Å, where Zn had 4 Se at 2.44 Å."]}, "run_times": {"this_property": ["Our DFT code, r²SCAN single point, 2 runs (8 atoms): 15 s (200 k-points) and 30 s (4×4×4 k-mesh) on 4 vCPUs.", "Our DFT code, r²SCAN single point with band energies, 4 runs (8 atoms): from 11 s (5×5×5 k-mesh, bands at 4 k-points) to 27 s (128 k-points, bands at 97 k-points) on 4 vCPUs (Intel Xeon 6975P-C), summing to 64 s.", "Our DFT code, HSE06 single point with band energies, 2 runs (8 atoms, 75 k-points): 46 s (bands at 3 k-points) and 68 s (bands at 1 k-point) on 16 vCPUs (AMD EPYC).", "Our DFT code, HSE06 single point (8 atoms, 75 k-points): 39 s on 16 vCPUs (AMD EPYC).", "Our DFT code, r²SCAN DFPT permittivity and Born charges with their ground state (8 atoms, 4×4×4 k-mesh): 11 min on 4 vCPUs (Intel Xeon 6975P-C).", "Our DFT code, r²SCAN DFPT Γ-point phonons with their ground state (8 atoms, 4×4×4 k-mesh): 23 min on 4 vCPUs (AMD EPYC 9R45).", "pydefect, finite-size charge corrections, 18 runs: 2 to 3 s each on 4 vCPUs, summing to 44 s.", "Its runs, timed or not, include those on the perfect crystal, and the semilocal search for the defect's structures."]}}